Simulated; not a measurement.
{"formula": "K3Tl3CdF8", "space_group": "R-3m", "property": "refractive index and optical absorption", "method": {"name": "r²SCAN by independent particles, moved to HSE06's gap, without excitons, local fields, phonons or spin–orbit coupling", "program": "dft", "known_error": "In our tests on 54 crystals with direct gaps over 1.2 eV, it missed the refractive index measured below the gap by 3% on average, while Abbe numbers were about a quarter too high, and absorption near the edge was often only half the measured."}, "notes": ["If p, d or f levels of Tl form a band edge, spin–orbit coupling mixes them, which can shrink the spread between polarisations.", "The onsets share the error of HSE06's gap. In our tests on ten halides of Tl or Pb, HSE06 without spin–orbit coupling missed the measured gap by 0.3 eV on average, either way.", "In our tests on five halides of Tl or Pb, HSE06's gap with the coupling was 0.4 to 1.0 eV narrower than the measured one.", "Coordinates of k are in the reciprocal axes of the conventional cell.", "The remaining notes are on the crystal's structure and ground state.", "Without spin–orbit coupling, the gap in r²SCAN of a halide of Tl or Pb is typically about 10% too narrow.", "With spin–orbit coupling a gap in r²SCAN is usually too narrow, so it needn't be nearer the real one than the gap without."], "caution": "Some of these results are doubtful; see the notes after them.", "values": {"refractive_index_at_long_wavelengths": 1.67, "electronic_permittivity": 2.77, "refractive_index_at_589_nm": 1.7, "refractive_index_at_589_nm_by_polarisation": {"across c": 1.71, "along c": 1.68}, "birefringence_at_long_wavelengths": 0.017, "birefringence_at_589_nm": 0.026, "abbe_number": 26, "onset_of_direct_absorption_at_1_per_μm_eV": 4.79, "onset_above_band_gap_eV": 0.0, "onset_of_direct_absorption_at_10_per_μm_eV": 5.0, "direct_absorption_at_589_nm_per_μm": 0, "efficiency_of_an_ideal_solar_cell_0.5_μm_thick_by_direct_absorption_percent": 0.0}, "structure": {"cell": {"a": 7.546, "c": 18.98}, "sites": [["K", "9d", 0.5, 0, 0.5], ["Tl", "9e", 0.5, 0, 0], ["Cd", "3b", 0, 0, 0.5], ["F", "6c", 0, 0, 0.2439], ["F", "18h", 0.1423, 0.8577, 0.567]], "relaxed_in": "r²SCAN", "starting_structure": "a calculated one from the Alexandria database"}, "ground_state": {"method": "r²SCAN", "program": "dft", "energy_above_hull_meV_per_atom": 32, "magnetic_order": "none"}, "notes_on_the_results": {"notes": ["Every transition is moved up by 0.67 eV, which makes the least direct gap 4.79 eV, as in HSE06. That is also its band gap.", "The transition across r²SCAN's least direct gap, at the zone-boundary point k = (0, 0, 1.5), is allowed: its Kane energy 2|p|²/m is 3.19 eV, as a mean over polarisations (4.8 across c and 0.00 along c). That is summed over the 2 transitions within about 0.03 eV of the lowest.", "Some polarisation reaches 1 per μm at 4.79 eV, and at 5.34 eV all of them do, a spread of 0.55 eV. By axis, it is first reached at 4.79 eV across c and 5.34 eV along c.", "Up to 12 eV, the mean ε₂, smoothed by 0.1 eV, has peaks of 3.1 at 5.2 eV, 3.9 at 7.9 eV, 2.0 at 8.8 eV and 1.6 at 11.2 eV.", "Spin–orbit coupling, which is left out, narrows the least direct gap by 0.19 eV, and may move the onsets by as much."]}, "run_times": {"this_property": ["HSE06 single point with band energies (15 atoms, 16 k-points, bands at 2 k-points): 23 s on 16 vCPUs (Intel Xeon).", "r²SCAN single point with independent-particle optics (15 atoms, 4×4×4 k-mesh, 131 bands, k·p interpolation between the k-points): 46 s on 4 vCPUs (Intel Xeon).", "r²SCAN single point with independent-particle optics (15 atoms, 4×4×4 k-mesh, 1 k-point for the optics, 32 empty bands): 18 s on 4 vCPUs (Intel Xeon).", "Together these used 10 vCPU-minutes."]}}